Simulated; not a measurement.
{"formula": "TiPd2Cu2", "space_group": "C2/m", "property": "Bader charges", "method": {"name": "r²SCAN, with Bader's analysis of the density", "program": "our DFT code", "known_error": "In our tests on over 100 crystals, our DFT code's and VASP's mean charges of an element differed by 0.01 e in the median, and by about 0.3 e at most, in perchlorates, where our DFT code's match a calculation with all the electrons."}, "notes": ["A Bader charge is not an oxidation state: in a salt it's usually smaller, and in an alloy it also counts how the atoms share the space.", "Our own script averages the atoms' charges, and gives any maximum of the density on a bond between two like atoms of a non-metal or metalloid to those atoms.", "Electrons between the atoms, as in an electride, count as an atom's unless the density has a maximum there."], "values": {"mean_charges_e": {"Ti": 1.53, "Pd": -0.65, "Cu": -0.11}, "mean_basin_volumes_Å3": {"Ti": 9.5, "Pd": 16.9, "Cu": 12.5}}, "structure": {"cell": {"a": 8.438, "b": 3.707, "c": 5.947, "beta": 132.79}, "sites": [["Ti", "2a", 0, 0, 0], ["Pd", "4i", 0.4081, 0, 0.203], ["Cu", "4i", 0.1964, 0, 0.591]], "relaxed_in": "r²SCAN", "starting_structure": "a calculated one from the Alexandria database"}, "ground_state": {"method": "r²SCAN", "program": "our DFT code", "energy_above_hull_meV_per_atom": 50, "magnetic_order": "none"}, "run_times": {"this_property": ["Our DFT code, r²SCAN single point with Bader charges (5 atoms, 1,296 k-points): 48 s on 4 vCPUs (Intel Xeon)."]}}